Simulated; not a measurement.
{"formula": "TiMnFe", "space_group": "Imma", "property": "optical response and colour of a metal", "method": {"name": "r²SCAN", "program": "dft", "known_error": "In our tests on 21 metals, its reflectance near 633 nm missed the measured one by 4 percentage points in the median, but by 19 to 28 in copper, TiN and AuAl₂, and in an earlier test by 38 in VN."}, "notes": ["The spectrum is that of independent particles, without local fields or spin–orbit coupling. The free electrons' damping isn't calculated, but taken as 0.1 eV. The transitions between bands are smeared by 0.1 eV, and their lifetimes, which would smooth peaks and dips, are left out.", "A reflectance is a flat surface's at normal incidence, and the colour is that of its mirror reflection in daylight. They and ε are means over polarisations. The film is free-standing and has that mean ε, and the sunlight is AM1.5G. The sphere is far smaller than the wavelength, and a value for a range is a mean over photon energy. The dip is the lowest clear local minimum from 390 to 750 nm, and its place is only rough.", "These are the figures of the magnetic order that is given, and can change much with that order. The plasma energy and colour can be far off if the moments are false.", "The lowest plasmon is taken as the first energy at which ε₁ rises through zero with an ε₂ under 2, or under 5 if that zero is sharp. The strongest peak of energy loss can lie far higher. Over 8 eV ε₁ often grazes zero, so the plasmon can be many eV wide, and another zero could have counted. Its energy hasn't been tested against measurement.", "The remaining notes are on the crystal's structure and ground state.", "r²SCAN puts the magnetic metals Cr, Fe and Co too low in energy beside many of their compounds, so one that has been made can seem unstable, most of all where that element is among its competing phases.", "r²SCAN can give a metal moments that are too large, or that the real one lacks, and can choose the wrong order."], "structure": {"cell": {"a": 4.967, "b": 4.763, "c": 6.823}, "sites": [["Ti", "4e", 0, 0.25, 0.6257], ["Mn", "4c", 0.25, 0.25, 0.25], ["Fe", "4a", 0, 0, 0]], "relaxed_in": "r²SCAN", "starting_structure": "a calculated one from the Alexandria database"}, "values": {"unscreened_plasma_energy_of_free_electrons_eV": 3.76, "least_unscreened_plasma_energy_over_polarisations_eV": 3.64, "polarisation_of_plasmon_and_onset": "none, as they are those of the mean ε", "lowest_plasmon_eV": 9.69, "interband_onset_eV": null, "reflectance_percent": {"450 nm": 54, "550 nm": 61, "633 nm": 62, "650 nm": 62}, "permittivity_at_633_nm": {"ε1": -3.1, "ε2": 31}, "dip_in_reflectance": {"wavelength_nm": 400, "reflectance_percent": 48}, "interband_ε2": {"0.5 eV": 48, "0.75 eV": 55, "1 eV": 41, "1.25 eV": 31, "1.5 eV": 34, "2 eV": 30, "3 eV": 14, "5 eV": 8.5}, "plasmonic_quality_−ε1/ε2_at_633_nm": 0.1, "colour_CIELAB": {"L*": 82, "a*": -1, "b*": 7, "C*": 7}, "sunlight_absorbed_by_an_opaque_piece_percent": 39, "daylight_through_a_10_nm_film_percent": 17, "width_of_hyperbolic_range_eV": 0.0, "absorption_of_a_small_sphere_in_water_um2_per_um3": {"400 to 700 nm": 13, "700 to 1350 nm": 3.8}, "mean_interband_ε2_from_800_to_2500_nm": 41}, "ground_state": {"method": "r²SCAN", "program": "dft", "energy_above_hull_meV_per_atom": 23, "magnetic_order": "ferrimagnetic"}, "notes_on_the_results": {"notes": ["The free electrons' plasma energy is 3.76 eV (3.7 along a, 3.9 along b and 3.6 along c). The mean ε₁ first rises through zero at 0.59 eV, but with an ε₂ of 56 that is too damped to count as a plasmon. The lowest zero that is sharp, or has little loss, is the plasmon at 9.69 eV.", "Up to 8 eV, the mean ε₂ of the transitions between bands has local peaks of 18 at 3.8 eV and 4.2 at 7.6 eV. It is already over 1 at 0.3 eV, the lowest energy that is looked at, so no onset is given. A clear window, in which it stays under 1 just above the plasmon, is looked for only where the plasmon lies under 5 eV.", "The absorption of a small sphere of it in water has no strong, clear peak between 0.5 and 5 eV, but rises to 48 μm² per μm³ by 5 eV. The sphere's plasmon needs ε₁ near −3.5 and a small ε₂.", "From 3.36 eV to 3.77 eV, ε₁ is negative for one polarisation and positive for another, and that is the widest of several such stretches. But to count as hyperbolic it has to be larger in size than ε₂ in both, and no such range is 0.05 eV wide. Within that stretch it comes nearest at 3.64 eV, where ε is 1.7 + 17i along a, −1.7 + 18i along b and −0.72 + 17i along c."]}, "run_times": {"this_property": ["r²SCAN single point with independent-particle optics (6 atoms, 1,152 k-points, 576-point k-mesh for the optics, 103 bands, k·p interpolation between the k-points, spin-polarised): 2.8 min on 4 vCPUs (AMD EPYC)."]}}